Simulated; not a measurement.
{"formula": "CdZn(SCN)4", "space_group": "I-4", "property": "effective masses", "method": {"name": "r²SCAN without spin–orbit coupling or phonons, as the bare bands' conductivity masses, averaged over each edge's carriers at 300 K", "program": "The DFT code and BoltzTraP2 26.3.1"}, "notes": ["A carrier's mass is the harmonic mean over directions.", "The distance to the next band is the least at one k-point, among the states within 0.1 eV of the edge.", "Coordinates of k are in the reciprocal axes of the conventional cell.", "The remaining notes are on the crystal's structure and ground state.", "The gap in r²SCAN is typically 20 to 30% too narrow, by our tests."], "caution": "Some of these results are doubtful; see the notes after them.", "structure": {"cell": {"a": 11.115, "c": 4.548}, "sites": [["Cd", "2a", 0, 0, 0], ["Zn", "2c", 0, 0.5, 0.25], ["C", "8g", 0.0734, 0.2753, 0.8849], ["N", "8g", 0.0441, 0.3611, 0.0131], ["S", "8g", 0.1178, 0.1571, 0.6993]], "relaxed_in": "r²SCAN", "starting_structure": "a calculated one from the Materials Project"}, "values": {"electron_mass_mₑ": 3.1, "electron_masses_by_direction_mₑ": {"in the ab plane": 3.0, "along c": 3.2}, "electron_density_of_states_mass_mₑ": 2.8, "effective_density_of_conduction_states_at_300_K_per_cm3": 1.2e+20, "conduction_bottom_at": "Γ", "distance_to_the_next_conduction_band_eV": 0.74, "hole_mass_mₑ": 10, "hole_masses_by_direction_mₑ": {"in the ab plane": 13, "along c": 6.8}, "hole_density_of_states_mass_mₑ": 12, "effective_density_of_valence_states_at_300_K_per_cm3": 1e+21, "valence_top_at": "zone-boundary point k = (0.5, 0, 0.5)", "distance_to_the_next_valence_band_eV": 0.01}, "ground_state": {"method": "r²SCAN", "program": "dft", "energy_above_hull_meV_per_atom": 271, "magnetic_order": "none"}, "notes_on_the_results": {"on_the_method": {"known_error": "We have no test on bands as narrow as its electrons' and holes', whose masses depend strongly on the functional, and whose real carriers often hop as small polarons."}}, "run_times": {"this_property": ["r²SCAN single point with band energies, 2 runs (14 atoms, 45 k-points): 23 s (bands at 12 k-points) and 32 s (bands at 31 k-points) on 4 vCPUs (Intel Xeon).", "r²SCAN single point with band energies, 3 runs (14 atoms, 45 k-points): from 13 s (bands at 207 k-points) to 16 s (bands at 320 k-points) on 16 vCPUs (AMD EPYC), summing to 42 s.", "BoltzTraP2, band interpolation and Boltzmann transport (14 atoms, 5 bands, 210 irreducible k-points): 5 s on 4 vCPUs (AMD EPYC).", "Together these used 15 vCPU-minutes."]}}